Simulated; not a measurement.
{"formula": "NaMnO2", "space_group": "C2/m", "property": "infrared spectrum", "method": {"name": "r²SCAN+U (U = 1.7 eV on Mn), from the harmonic vibrations at Γ and the Born charges, with those charges from Berry phases, and with the electronic permittivity in HSE06", "program": "dft", "known_error": "In our tests of r²SCAN on 200 measured infrared and Raman lines of 41 crystals, half of the frequencies were within 1.6% and nine in ten within 7%, soft ones worst, but no intensity was compared with a measurement; none of those tests was on a magnet."}, "notes": ["In our tests HSE06's electronic permittivity was 5% below the measured one in MnO, and 7 to 25% below PBEsol+U's in four oxides.", "Only a few kinds of bond are examined in naming a mode's motion, so it may also stretch others.", "The magnetic order has less symmetry than the atoms, and the modes are averaged over its domains, so any splitting that it causes is left out.", "The lines are at their harmonic, transverse frequencies. Stability away from Γ wasn't calculated. Intensities are areas, averaged over directions and for a mole of the formula as it's written. A relative one has the largest as 100, and is null where symmetry forbids the line. Brackets give the direction of the field that is absorbed. Only the main shares of the kinetic energy are given.", "The remaining notes are on the crystal's structure and ground state.", "In our tests on oxides, the gap in r²SCAN with a U missed measured ones by 0.5 eV on average, and was about as often too wide as too narrow.", "r²SCAN+U can choose the wrong magnetic order, or give one to a crystal that really has none."], "structure": {"cell": {"a": 5.675, "b": 2.867, "c": 5.774, "beta": 113.26}, "sites": [["Na", "2a", 0, 0, 0], ["Mn", "2d", 0, 0.5, 0.5], ["O", "4i", 0.2059, 0, 0.7061]], "relaxed_in": "r²SCAN+U (U = 1.7 eV on Mn)", "starting_structure": "a measured one from the Crystallography Open Database"}, "values": {"infrared_active_lines": 6, "strongest_line_cm-1": 479, "its_intensity_km_per_mol": 1290, "total_intensity_km_per_mol": 2244, "highest_polar_longitudinal_frequency_cm-1": 729, "lines": [{"frequency_cm-1": 177, "symmetry": "Bu (⊥ b)", "relative_intensity": 0, "raman_active": false, "kinetic_energy": "Na 64%, Mn 34%"}, {"frequency_cm-1": 187, "symmetry": "Au (∥ b)", "relative_intensity": 0, "raman_active": false, "kinetic_energy": "Na 78%, Mn 18%"}, {"frequency_cm-1": 240, "symmetry": "Bu (⊥ b)", "relative_intensity": 35, "raman_active": false, "kinetic_energy": "O 66%, Na 22%"}, {"frequency_cm-1": 270, "symmetry": "Ag", "relative_intensity": null, "raman_active": true, "kinetic_energy": "O 100%"}, {"frequency_cm-1": 305, "symmetry": "Bu (⊥ b)", "relative_intensity": 12, "raman_active": false, "kinetic_energy": "Na 71%, Mn 16%"}, {"frequency_cm-1": 423, "symmetry": "Bg", "relative_intensity": null, "raman_active": true, "kinetic_energy": "O 100%", "motion": "stretches Mn–O"}, {"frequency_cm-1": 479, "symmetry": "Au (∥ b)", "relative_intensity": 100, "raman_active": false, "kinetic_energy": "O 67%, Mn 32%", "motion": "stretches Mn–O"}, {"frequency_cm-1": 593, "symmetry": "Ag", "relative_intensity": null, "raman_active": true, "kinetic_energy": "O 100%", "motion": "stretches Mn–O"}, {"frequency_cm-1": 597, "symmetry": "Bu (⊥ b)", "relative_intensity": 25, "raman_active": false, "kinetic_energy": "O 62%, Mn 38%", "motion": "stretches Mn–O"}]}, "ground_state": {"method": "r²SCAN+U", "program": "dft", "energy_above_hull_meV_per_atom": 0, "magnetic_order": "antiferromagnetic"}, "notes_on_the_results": {"notes": ["By symmetry, the optical modes are 2Ag + Bg, seen in Raman spectra alone; and 2Au + 4Bu, seen in infrared spectra alone.", "The Born charges, as means over directions and each element's atoms, are 1.13 for Na, 2.84 for Mn and −1.99 for O. A line's dipole needn't follow from the mean Born charges, since their principal values run from 0.96 to 1.47 for Na, from 1.35 to 4.49 for Mn and from −2.72 to −1.39 for O."]}, "run_times": {"this_property": ["r²SCAN+U finite-difference Γ-point phonons with their ground state (8 atoms, 192 k-points, spin-polarised): 70 s on 16 vCPUs (AMD EPYC).", "r²SCAN+U single point with Berry-phase polarisation, 13 runs (8 atoms, 324 k-points, spin-polarised): 10 to 19 s each on 16 vCPUs (AMD EPYC), summing to 3.2 min.", "HSE06 single point (8 atoms, 54 k-points, spin-polarised): 76 s on 16 vCPUs (AMD EPYC).", "HSE06 DFPT permittivity and Born charges with their ground state (8 atoms, 54 k-points, further k-points of its own for the field's response, spin-polarised): 2.0 min on 16 vCPUs (AMD EPYC).", "Together these used 2.1 vCPU-hours."]}}